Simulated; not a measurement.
{"formula": "BiRhSe", "space_group": "P2_13", "property": "point defect", "of": {"defect": "Rh vacancy"}, "method": {"name": "r²SCAN supercell at one k-point, searched from several starting structures in PBEsol, corrected for its size, and set against HSE06's band edges", "program": "VASP 6.6.1, with our DFT code for the band edges and the permittivity, and pydefect 0.10.1 for the correction", "known_error": "This sort of defect wasn't checked systematically, but donors' levels deeper than 0.1 eV were 0.4 eV from measured ones on average, and anion vacancies' 0.6 eV; formation energies were 0.5 eV off for Schottky and Frenkel pairs, nearly all in halides, and a like calculation of neutral oxygen vacancies was 0.8 eV off."}, "notes": ["Charges from +3 to −3 were calculated, in a supercell of 48 atoms whose images lie 11.0 Å apart. There, at one k-point, VASP relaxed 22 defect structures with PBEsol, and then, with r²SCAN, the best at each charge that the defect held. A relaxation stops, often at its first step in the second functional, once it is predicted to gain under 4 meV more in the first or 8 meV in the second, and that gain is counted. One that runs out of steps may have up to 50 meV left. The size correction (after Kumagai and Oba) uses a static permittivity of 35.", "The remaining notes are on the crystal's structure and ground state.", "The ground state's two gaps alone don't show whether spin–orbit coupling has inverted the bands.", "Without spin–orbit coupling, the gap in r²SCAN of a compound of Pb, Bi or Po can be far wider than the real one, as it is in PbTe and Bi₂Te₃.", "With spin–orbit coupling a gap in r²SCAN is usually too narrow, unless the bands are inverted, so it needn't be nearer the real one than the gap without."], "caution": "Some of these results are doubtful; see the notes after them.", "structure": {"cell": {"a": 6.34}, "sites": [["Bi", "4a", 0.3709, 0.3709, 0.3709], ["Rh", "4a", 0.0127, 0.0127, 0.0127], ["Se", "4a", 0.6219, 0.6219, 0.6219]], "relaxed_in": "r²SCAN", "starting_structure": "a calculated one from the Materials Project"}, "values": {"host_band_gap_eV": 0.7, "stable_charges": [0, -1, -2], "further_charges_may_be_stable": true, "transition_levels": [{"charges": "0/-1", "above_valence_band_eV": 0.34, "below_conduction_band_eV": 0.37}, {"charges": "-1/-2", "above_valence_band_eV": 0.47, "below_conduction_band_eV": 0.23}], "formation_energy_with_fermi_level_at_valence_band_top_eV": {"+3": 1.84, "+2": 1.88, "+1": 1.97, "0": 1.76, "-1": 2.1, "-2": 2.57}, "formation_energy_with_fermi_level_in_mid_gap_eV": 1.75, "growth_for_these_energies": {"favours_the_defect": "most", "chemical_potentials_from_elements_at_0_K_eV": {"Rh": -0.71}, "in_equilibrium_with": ["elemental Bi", "solid Bi₂Se₃ from the Materials Project"]}, "opposite_growth": {"chemical_potentials_from_elements_at_0_K_eV": {"Rh": 0.0}, "in_equilibrium_with": ["elemental Rh"], "adds_to_formation_energy_eV": 0.72}, "unpaired_electrons": {"0": 1, "-1": 0, "-2": 1}, "capture_of_a_carrier": {"charge_before": 0, "captures": "electron", "zero_phonon_line_eV": 0.37, "relaxation_energy_eV": 0.04, "mean_phonon_energy_meV": null, "huang_rhys_factor": null, "classical_barrier_to_nonradiative_capture_eV": null, "emission_peak_if_radiative_eV": 0.33, "emission_width_at_300_K_eV": 0.11}}, "ground_state": {"method": "r²SCAN", "program": "our DFT code", "energy_above_hull_meV_per_atom": 0, "magnetic_order": "none"}, "notes_on_the_results": {"notes": ["Aligned by the mean electrostatic potential, HSE06's valence-band top lies 0.23 eV below r²SCAN's, and its conduction-band bottom 0.03 eV above r²SCAN's, whose gap is 0.44 eV with the supercell's settings. These values leave out spin–orbit coupling, which narrows the ground state's gap by 0.11 eV. Unless it is said below, a deep level stays put while those edges move, so its depth changes by that edge's shift.", "No positive state was found to be stable in the gap (though the crossing (+3/0) lies only 0.03 eV inside the valence band).", "At a charge of 0, with one unpaired electron, its 3 nearest Se (at first 2.56 Å away) move about 0.05 Å outwards, and its 3 nearest Bi (at first 2.70 Å away) move about 0.05 Å inwards. At a charge of −1, its 3 nearest Se (at first 2.56 Å away) move about 0.05 Å outwards, and its 3 nearest Bi (at first 2.70 Å away) move about 0.05 Å inwards. At a charge of −2, with one unpaired electron and 37% of the atoms' spin on two Bi and one Rh, its 3 nearest Se (at first 2.56 Å away) move about 0.05 Å outwards, and its 3 nearest Bi (at first 2.70 Å away) move about 0.1 Å inwards.", "At a charge of 0 the defect can capture an electron from the conduction-band bottom, which frees 0.37 eV. The atoms then move, by 1.1 amu^½ Å in mass-weighted distance, and give 0.04 eV to phonons, so the emission peaks at 0.33 eV. They relax too little within the cell for the phonons' energy to be told from noise, but by a classical estimate the band is 0.11 eV wide at half its height at 300 K. As it came, that energy is 17 meV, for a Huang–Rhys factor of 2.3, which is only for information. The two states' parabolas cross 0.68 eV up, which is the classical barrier to capture without light. Any error in HSE06's gap passes into these energies. With so little relaxation the barrier can't be told from noise either. In our tests in GaN, this method's emission peaks were 0.15 to 0.9 eV too low.", "So near the conduction-band bottom, and at so high a charge, (−1/−2) may not lie in the gap at all, given the error of the correction for the cell's size.", "These further numbers aren't settled. A state at a charge of −3 isn't counted, since a carrier is too loosely held for this method to be trusted on its energy. If it is counted, then by r²SCAN's own states, at +3, +2, +1, 0, −1, −2 and −3, (−2/−3) lies 0.04 eV below the conduction-band bottom. A carrier in a wide orbital is counted from its band edge there, and moves with it from r²SCAN to HSE06. The energy of so spread an electron depends on the cell. At its one k-point, the perfect crystal's lowest empty level lies 0.07 eV above the conduction-band bottom.", "Two or more of the vacancy's holes can bond the anions around it in many ways, and the search began from few of those. In our tests on cations' vacancies a wider one lowered some states by over 1 eV, and changed the stable charges of 25 of 38, mostly by adding a positive one low in the gap. So at the charges that hold that many holes the energy may be too high, and a stable charge or a level may be missing or wrong. The charge +1 would be stable if its energy weren't taken to move with the valence-band top from r²SCAN to HSE06. In our runs HSE06 gave about two thirds of such defects a positive charge, so any level near that band may be wrong, and +1 may be stable.", "At a charge of +3, +2 and +1, where it isn't stable, the last carriers may be the band's own, which only so small a cell holds near the defect. The charge −1 is stable by only 0.07 eV, which is within this method's error, so it may not be stable at all."]}, "run_times": {"this_property": ["Our DFT code, HSE06 single point with band energies (12 atoms, 54 k-points, bands at 4 k-points): 3.2 min on 16 vCPUs (Intel Xeon).", "Our DFT code, HSE06 single point (12 atoms, 54 k-points): 29 s on 16 vCPUs (Intel Xeon).", "Our DFT code, r²SCAN single point with band energies (12 atoms, 5×5×5 k-mesh, bands at 4 k-points): 16 s on 4 vCPUs (Intel Xeon).", "Our DFT code, r²SCAN DFPT Γ-point phonons, permittivity and Born charges with their ground state (12 atoms, 250 k-points, 360-point k-mesh for the field's response in a reduced basis): 33 min on 16 vCPUs (Intel Xeon).", "pydefect, finite-size charge corrections, 27 runs: 2 s each on 4 vCPUs (AMD EPYC), summing to 54 s.", "Its runs, timed or not, include those on the perfect crystal, and any on an element, but not those behind its hull of competing phases."]}}